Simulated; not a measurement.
{"material": "YSi on InGaAs₂(001)", "family": "semiconductors under one contact", "design": {"semiconductor": "InGaAs2", "face": "(001)", "contact": "YSi"}, "name": "YSi on InGaAs₂(001)", "semiconductor": "InGaAs2", "semiconductor_face": "(001)", "contact": "YSi", "contact_structure": "CrB type", "contact_space_group": "Cmcm", "spin": "none, so any magnetic order is left out", "terminating_element": null, "segregated_element": null, "method": "Periodic cells of alternating semiconductor and contact, each with two interfaces and its own orientation of the contact, which takes the strain. The learned potential PET-MAD chose each cell's endings and arrangement. Our DFT code then relaxed all but the semiconductor's middle in r²SCAN (PAW, 480 eV). A barrier joins r²SCAN's Fermi level to the bulk's HSE06 band edges through the electrostatic potential in that middle, with spin–orbit coupling in the valence edge. It and the interface energy are means of the cell's two interfaces. The interface energy is against the bulk semiconductor and the strained contact, whose strain energy is the learned potential's, at the chemical potentials given, which are in the middle of any range that is left free, and against the pure element for any added atoms. That with no reservoir has each cell at the potentials that favour it least, of those that the two crystals allow with the difference between the two mixed elements held as given. A relaxation has settled once its forces are under 0.12 eV/Å and the next step promises under 0.03 eV, or once they are under 0.35 eV/Å and two steps have gained under 0.03 eV.", "check_against_measurements": {"summary": "The calculated electron barriers were compared with 84 published values, for cleanly laid metals and a few silicides on 16 semiconductors, and their difference between two semiconductors under one contact was 0.42 eV off (root mean square), or 0.38 eV without two partly finished cases. Diamond, SiC, GaN and ZnO were then set aside, as their barriers had been 0.6 to 1.2 eV off in separate checks of changing the contact, and on the other eleven it was 0.30 eV off, against 0.58 eV for predicting none, with barriers that were 0.16 eV too low on average, and nearly 0.4 eV on ZnS, ZnTe and CdTe. The difference between two contacts on one III–V crystal was worse than predicting none, and so was that between two nitrides or other such compounds on Si or Ge. On Ge, counting a later comparison, six of the seven contacts that were calculated under 0.35 eV measure 0.49 to 0.60. The ordered alloys, InAs, GaSb, AlSb, AlP, BP, BAs, BeTe, CdSe, the polar faces of CdS, compound contacts on any of these but Si and Ge, hole barriers, interface energies and the effect of changing the face are unchecked.", "properties": {"electron barrier": {"bar": "missed, with an error in a change of 0.42 eV, against a bar of 0.40 and 1.50 for predicting no change, once two partly finished cases are counted", "least_change_taken_as_resolved": "0.45 eV"}}, "failed": {"a barrier's change between two contacts on one III–V crystal": "an error in a change of 0.22 eV, against a bar of 0.40 and 0.17 for predicting no change", "a barrier's change between two nitrides or other such compounds on Si or Ge": "an error in a change of 0.36 eV, against a bar of 0.40 and 0.26 for predicting no change"}}, "notes": ["arsenic's chemical potential is against its layers as r²SCAN relaxed them, which lie much further apart than in grey arsenic", "every interface is clean and at 0 K; the search lets the outer 3 to 4 Å of each crystal mix, which for a reactive metal can take up most or all of the contact, as that may be only 11 Å thick", "the search is short and can miss the lowest arrangement, and the barriers have no image lowering or band bending", "the k-mesh is shifted to leave out the zone's centre, so states at a band's very edge aren't sampled; a negative barrier means that the Fermi level lies in the band, and its size is rough", "VASP supplied the band edges' small steps from the k-mesh to the true extrema, and the spin–orbit shift", "the two mixed elements' chemical potentials differ as the energies of formation of InAs and GaAs do, or as nearly as the contact allows", "InGaAs₂ is an ordered crystal, which stands for the alloy with equal parts"], "caution": "Some of these results are doubtful; see the notes after them.", "electron_barrier_eV": -0.32, "hole_barrier_eV": 0.84, "hse06_band_gap_eV": 0.52, "interface_energy_J_per_m2": -0.18, "interface_energy_with_no_reservoir_J_per_m2": 0.73, "values_are": "means over the cells", "cells_without_a_result": 0, "barrier_standard_error_eV": 0.13, "barrier_standard_error_is": "from the difference between a cell's two interfaces", "chemical_potentials_against_the_elements_eV": {"In": -0.36, "Ga": -0.49, "As": -0.36, "Y": -0.92, "Si": -0.92}, "cells": [{"contact_face": "(110)", "contact_strains_percent": [3.1, 2.0], "area_angstrom2": 69.0, "formula": "As34Ga16In16Si18Y26", "electron_barrier_eV": -0.18, "hole_barrier_eV": 0.7, "interface_energy_J_per_m2": -0.42, "rough_electron_barriers_at_the_semiconductors_upper_and_lower_faces_from_the_field_in_its_middle_eV": [-0.66, 0.3], "k_mesh": [4, 2, 1], "largest_force_eV_per_angstrom": 0.063, "relaxation_settled": true, "thickest_mixed_layer_angstrom": 2.2, "contact_atoms": 44, "contact_atoms_over_3.6_angstrom_from_the_semiconductors": 30, "structure_from_the_learned_potential": {"lattice_angstrom": [[4.154, 4.154, 0.0], [-8.308, 8.308, 0.0], [0.043, 3.121, 39.114]], "species": ["Si", "Si", "Si", "Si", "Si", "Si", "Y", "Y", "Y", "Y", "Y", "Y", "As", "As", "As", "In", "In", "As", "Y", "In", "In", "As", "As", "As", "Ga", "Ga", "Ga", "Ga", "As", "As", "As", "As", "In", "In", "In", "In", "As", "As", "As", "As", "Ga", "Ga", "Ga", "Ga", "As", "As", "As", "As", "In", "In", "In", "In", "As", "As", "As", "As", "Ga", "Ga", "Ga", "Ga", "As", "As", "As", "As", "In", "In", "In", "In", "As", "As", "As", "As", "Y", "Ga", "Ga", "Ga", "Ga", "As", "As", "As", "Y", "Y", "Y", "Y", "Y", "Y", "Si", "Si", "Si", "Si", "Si", "Si", "Y", "Y", "Y", "Y", "Y", "Y", "Si", "Si", "Si", "Si", "Si", "Si", "Y", "Y", "Y", "Y", "Y", "Y"], "cartesian_positions_angstrom": [[-0.277, 0.029, -16.121], [-5.766, 5.495, -16.138], [-3.04, 2.732, -16.07], [-4.03, 10.03, -15.472], [1.443, 4.504, -15.387], [-1.297, 7.226, -15.395], [-6.079, 8.012, -14.616], [-0.6, 2.504, -14.423], [-3.312, 5.153, -14.448], [0.12, 5.952, -13.096], [3.037, 3.184, -13.22], [-2.63, 8.719, -13.136], [0.896, 1.109, -12.58], [-4.732, 6.593, -12.632], [-2.005, 3.846, -12.15], [0.718, 3.385, -11.054], [-2.41, 6.462, -10.72], [-4.04, 10.113, -11.124], [-5.975, 7.988, -10.644], [1.835, 6.174, -10.049], [-3.5, 10.224, -8.578], [0.004, 2.214, -8.76], [-4.502, 6.145, -8.762], [-0.384, 6.238, -8.691], [-0.078, 8.281, -7.328], [-4.133, 8.06, -7.262], [0.107, 0.06, -7.39], [-0.044, 4.238, -7.276], [-2.085, 8.273, -5.888], [-6.19, 8.335, -5.912], [2.121, 4.174, -6.006], [-2.132, 4.154, -5.944], [-2.077, 6.231, -4.323], [-6.231, 6.231, -4.323], [2.077, 2.077, -4.323], [2.077, 6.231, -4.323], [0.0, 6.231, -2.726], [-4.154, 6.231, -2.726], [-4.154, 10.385, -2.726], [0.0, 2.077, -2.726], [0.0, 8.308, -1.363], [-4.154, 8.308, -1.363], [0.0, 0.0, -1.363], [0.0, 4.154, -1.363], [-2.077, 8.308, 0.0], [-6.231, 8.308, 0.0], [2.077, 4.154, 0.0], [-2.077, 4.154, 0.0], [-2.077, 6.231, 1.597], [-6.231, 6.231, 1.597], [2.077, 2.077, 1.597], [2.077, 6.231, 1.597], [0.0, 6.231, 3.195], [-4.154, 6.231, 3.195], [-4.154, 10.385, 3.195], [0.0, 2.077, 3.195], [0.0, 8.308, 4.557], [-4.154, 8.308, 4.557], [0.0, 0.0, 4.557], [0.0, 4.154, 4.557], [-2.093, 8.218, 5.938], [-6.241, 8.318, 6.005], [2.093, 4.244, 5.957], [-2.068, 4.139, 5.881], [-2.228, 10.28, 7.482], [-6.024, 10.498, 7.51], [-1.988, 6.124, 7.547], [-2.105, 2.182, 7.582], [-4.202, 6.049, 9.005], [0.067, 2.178, 9.09], [0.025, 6.269, 9.288], [-4.164, 10.254, 9.515], [-6.358, 8.256, 10.143], [-3.11, 7.836, 10.31], [0.493, 4.14, 10.61], [-0.394, 8.406, 10.722], [-1.346, 1.752, 11.096], [-1.901, 4.233, 11.883], [-4.723, 7.142, 12.231], [0.876, 1.272, 12.302], [0.202, 6.243, 12.741], [2.846, 3.464, 12.853], [-2.528, 9.058, 12.903], [-3.224, 5.583, 14.045], [-0.523, 2.871, 14.11], [-6.027, 8.374, 14.319], [-1.096, 7.709, 15.062], [1.629, 4.981, 15.082], [-3.926, 10.487, 15.11], [-0.801, 5.304, 15.744], [1.956, 2.581, 15.793], [-3.504, 8.047, 15.787], [-0.102, 0.494, 16.88], [-2.846, 3.246, 16.846], [-5.592, 5.985, 16.86], [0.674, 4.029, 17.993], [-2.062, 6.768, 17.991], [-4.851, 9.541, 17.981], [-1.36, 1.976, 19.096], [-4.121, 4.727, 19.088], [-6.889, 7.501, 19.081], [3.126, 3.68, 19.682], [0.352, 6.453, 19.689], [-2.409, 9.205, 19.68], [1.09, 1.64, 20.785], [-1.703, 4.414, 20.796], [-4.45, 7.147, 20.788], [1.837, 5.2, 21.906], [-0.927, 7.928, 21.934], [-3.669, 10.686, 21.893]]}, "structure_relaxed_in_r2scan": {"lattice_angstrom": [[4.154, 4.154, 0.0], [-8.308, 8.308, 0.0], [0.062, 3.135, 39.107]], "species": ["Si", "Si", "Si", "Si", "Si", "Si", "Y", "Y", "Y", "Y", "Y", "Y", "As", "As", "As", "In", "In", "As", "Y", "In", "In", "As", "As", "As", "Ga", "Ga", "Ga", "Ga", "As", "As", "As", "As", "In", "In", "In", "In", "As", "As", "As", "As", "Ga", "Ga", "Ga", "Ga", "As", "As", "As", "As", "In", "In", "In", "In", "As", "As", "As", "As", "Ga", "Ga", "Ga", "Ga", "As", "As", "As", "As", "In", "In", "In", "In", "As", "As", "As", "As", "Y", "Ga", "Ga", "Ga", "Ga", "As", "As", "As", "Y", "Y", "Y", "Y", "Y", "Y", "Si", "Si", "Si", "Si", "Si", "Si", "Y", "Y", "Y", "Y", "Y", "Y", "Si", "Si", "Si", "Si", "Si", "Si", "Y", "Y", "Y", "Y", "Y", "Y"], "cartesian_positions_angstrom": [[-0.249, 0.033, -16.141], [-5.761, 5.506, -16.149], [-3.05, 2.736, -16.07], [-4.02, 10.03, -15.477], [1.468, 4.484, -15.414], [-1.314, 7.249, -15.402], [-6.073, 8.025, -14.605], [-0.598, 2.497, -14.465], [-3.308, 5.154, -14.441], [0.151, 5.932, -13.126], [3.037, 3.19, -13.256], [-2.641, 8.721, -13.124], [0.859, 1.125, -12.584], [-4.764, 6.591, -12.631], [-1.978, 3.809, -12.177], [0.805, 3.364, -11.011], [-2.416, 6.485, -10.681], [-4.064, 10.132, -11.098], [-6.011, 8.019, -10.652], [1.865, 6.153, -10.098], [-3.518, 10.227, -8.569], [-0.011, 2.215, -8.745], [-4.533, 6.144, -8.747], [-0.356, 6.25, -8.699], [-0.088, 8.288, -7.323], [-4.16, 8.083, -7.269], [0.106, 0.045, -7.385], [-0.063, 4.242, -7.287], [-2.096, 8.269, -5.871], [-6.207, 8.338, -5.883], [2.111, 4.169, -5.993], [-2.143, 4.157, -5.934], [-2.077, 6.231, -4.323], [-6.231, 6.231, -4.323], [2.077, 2.077, -4.323], [2.077, 6.231, -4.323], [0.0, 6.231, -2.726], [-4.154, 6.231, -2.726], [-4.154, 10.385, -2.726], [0.0, 2.077, -2.726], [0.0, 8.308, -1.363], [-4.154, 8.308, -1.363], [0.0, 0.0, -1.363], [0.0, 4.154, -1.363], [-2.077, 8.308, 0.0], [-6.231, 8.308, 0.0], [2.077, 4.154, 0.0], [-2.077, 4.154, 0.0], [-2.077, 6.231, 1.597], [-6.231, 6.231, 1.597], [2.077, 2.077, 1.597], [2.077, 6.231, 1.597], [0.0, 6.231, 3.195], [-4.154, 6.231, 3.195], [-4.154, 10.385, 3.195], [0.0, 2.077, 3.195], [0.0, 8.308, 4.557], [-4.154, 8.308, 4.557], [0.0, 0.0, 4.557], [0.0, 4.154, 4.557], [-2.092, 8.208, 5.919], [-6.248, 8.316, 6.005], [2.084, 4.25, 5.944], [-2.072, 4.143, 5.866], [-2.198, 10.258, 7.482], [-6.096, 10.508, 7.522], [-1.994, 6.118, 7.557], [-2.114, 2.193, 7.589], [-4.192, 6.069, 9.023], [0.027, 2.172, 9.126], [0.006, 6.296, 9.273], [-4.182, 10.293, 9.47], [-6.342, 8.241, 10.098], [-3.132, 7.978, 10.216], [0.538, 4.139, 10.629], [-0.433, 8.435, 10.749], [-1.342, 1.76, 11.196], [-1.839, 4.231, 11.886], [-4.669, 7.15, 12.174], [0.923, 1.314, 12.254], [0.221, 6.226, 12.79], [2.863, 3.45, 12.857], [-2.54, 9.033, 12.934], [-3.198, 5.544, 14.021], [-0.512, 2.858, 14.102], [-6.021, 8.36, 14.267], [-1.107, 7.691, 15.085], [1.651, 4.953, 15.082], [-3.912, 10.499, 15.126], [-0.797, 5.282, 15.737], [1.972, 2.542, 15.786], [-3.51, 8.049, 15.768], [-0.075, 0.486, 16.876], [-2.829, 3.244, 16.849], [-5.586, 5.994, 16.848], [0.691, 4.018, 17.972], [-2.068, 6.761, 17.972], [-4.836, 9.538, 17.978], [-1.343, 1.981, 19.08], [-4.106, 4.735, 19.078], [-6.87, 7.501, 19.069], [3.129, 3.67, 19.672], [0.352, 6.438, 19.678], [-2.404, 9.195, 19.678], [1.101, 1.638, 20.775], [-1.69, 4.413, 20.788], [-4.44, 7.153, 20.786], [1.861, 5.185, 21.874], [-0.924, 7.925, 21.914], [-3.676, 10.69, 21.87]]}}, {"contact_face": "(021)", "contact_strains_percent": [2.1, 0.6], "area_angstrom2": 86.3, "formula": "As45Ga20In20Si24Y31", "electron_barrier_eV": -0.17, "hole_barrier_eV": 0.69, "interface_energy_J_per_m2": -0.04, "rough_electron_barriers_at_the_semiconductors_upper_and_lower_faces_from_the_field_in_its_middle_eV": [-0.34, 0.0], "k_mesh": [4, 4, 1], "largest_force_eV_per_angstrom": 0.053, "relaxation_settled": true, "thickest_mixed_layer_angstrom": 2.2, "contact_atoms": 55, "contact_atoms_over_3.6_angstrom_from_the_semiconductors": 37, "structure_from_the_learned_potential": {"lattice_angstrom": [[4.154, 8.308, 0.0], [-8.308, 4.154, 0.0], [3.562, -1.326, 39.95]], "species": ["Y", "Y", "Y", "Y", "Y", "Y", "Si", "Si", "Si", "Si", "Si", "Si", "Y", "Y", "Y", "Y", "Y", "Y", "As", "As", "As", "As", "As", "Y", "In", "In", "In", "In", "In", "As", "As", "As", "As", "As", "Ga", "Ga", "Ga", "Ga", "Ga", "As", "As", "As", "As", "As", "In", "In", "In", "In", "In", "As", "As", "As", "As", "As", "Ga", "Ga", "Ga", "Ga", "Ga", "As", "As", "As", "As", "As", "In", "In", "In", "In", "In", "As", "As", "As", "As", "As", "Ga", "Ga", "Ga", "Ga", "Ga", "As", "As", "As", "As", "As", "In", "In", "In", "In", "In", "As", "As", "As", "As", "As", "Ga", "Ga", "Ga", "Ga", "Ga", "Y", "As", "As", "As", "As", "As", "Y", "Y", "Y", "Y", "Y", "Si", "Si", "Si", "Si", "Si", "Si", "Y", "Y", "Y", "Y", "Y", "Y", "Si", "Si", "Si", "Si", "Si", "Si", "Y", "Y", "Y", "Y", "Y", "Y", "Si", "Si", "Si", "Si", "Si", "Si"], "cartesian_positions_angstrom": [[-5.368, 4.438, -17.064], [-1.3, 5.79, -17.053], [-5.398, 11.336, -17.122], [-4.273, 7.957, -16.863], [-0.142, 2.459, -16.876], [-4.273, 1.074, -16.887], [-2.748, 3.374, -15.746], [-2.732, 10.257, -15.787], [-6.872, 8.894, -15.756], [-7.68, 4.271, -15.289], [0.646, 7.069, -15.328], [-3.525, 5.619, -14.998], [-1.894, 7.87, -14.06], [-6.142, 6.578, -13.982], [-5.125, 3.184, -13.646], [-1.966, 1.057, -13.931], [-0.719, 4.61, -13.586], [-4.916, 10.118, -13.611], [-7.731, 4.457, -12.913], [0.758, 7.103, -12.919], [-2.706, 3.121, -12.06], [-2.559, 9.574, -12.04], [-6.571, 8.302, -11.802], [-0.44, 8.418, -10.669], [-2.346, 5.781, -10.896], [-2.105, 11.403, -10.132], [-1.875, 1.419, -10.133], [2.105, 6.393, -10.106], [-6.172, 6.054, -10.263], [-4.139, 2.07, -8.645], [-0.203, 6.238, -8.772], [-4.009, 6.209, -8.773], [-4.08, 10.455, -8.607], [0.089, 2.067, -8.601], [-4.106, 4.212, -7.297], [-4.084, 8.292, -7.36], [-0.01, 0.012, -7.194], [-0.005, 4.187, -7.315], [-0.064, 8.283, -7.254], [-6.192, 4.156, -5.92], [2.111, 4.158, -5.989], [2.038, 8.309, -5.914], [-2.053, 4.157, -5.926], [-2.102, 8.299, -5.898], [-2.077, 10.385, -4.323], [-6.231, 6.231, -4.323], [2.077, 6.231, -4.323], [-2.077, 2.077, -4.323], [-2.077, 6.231, -4.323], [-4.154, 2.077, -2.726], [-4.154, 6.231, -2.726], [-4.154, 10.385, -2.726], [0.0, 2.077, -2.726], [0.0, 6.231, -2.726], [-4.154, 4.154, -1.363], [-4.154, 8.308, -1.363], [0.0, 0.0, -1.363], [0.0, 4.154, -1.363], [0.0, 8.308, -1.363], [-6.231, 4.154, 0.0], [2.077, 4.154, 0.0], [2.077, 8.308, 0.0], [-2.077, 4.154, 0.0], [-2.077, 8.308, 0.0], [-2.077, 10.385, 1.597], [-6.231, 6.231, 1.597], [2.077, 6.231, 1.597], [-2.077, 2.077, 1.597], [-2.077, 6.231, 1.597], [-4.154, 2.077, 3.195], [-4.154, 6.231, 3.195], [-4.154, 10.385, 3.195], [0.0, 2.077, 3.195], [0.0, 6.231, 3.195], [-4.154, 4.154, 4.557], [-4.154, 8.308, 4.557], [0.0, 0.0, 4.557], [0.0, 4.154, 4.557], [0.0, 8.308, 4.557], [-6.22, 4.18, 5.929], [2.074, 4.04, 5.958], [2.075, 8.337, 5.938], [-2.08, 4.176, 5.951], [-2.079, 8.312, 5.925], [1.979, 6.182, 7.396], [-2.114, 10.407, 7.471], [-2.146, 6.27, 7.525], [-1.981, 2.107, 7.554], [-6.215, 6.142, 7.664], [-0.039, 6.221, 9.071], [-4.282, 10.393, 9.082], [-4.141, 2.13, 9.182], [-4.096, 6.311, 9.262], [0.013, 1.917, 9.317], [0.535, 8.245, 10.375], [0.095, 4.152, 10.422], [3.111, 8.154, 10.566], [-3.65, 4.275, 10.637], [-4.234, 8.396, 10.685], [-2.216, 10.706, 11.038], [1.927, 4.44, 12.018], [-1.678, 3.756, 12.052], [-1.116, 8.238, 12.504], [-5.091, 4.455, 12.621], [-4.263, 11.692, 12.808], [0.864, 1.963, 13.09], [1.341, 6.948, 13.55], [-3.696, 2.186, 13.591], [-3.9, 9.024, 13.59], [-2.712, 5.787, 13.749], [-1.279, 1.197, 14.999], [-5.301, 6.733, 15.055], [-1.129, 7.987, 15.116], [-1.889, 10.238, 15.636], [2.195, 4.798, 15.647], [-1.973, 3.453, 15.675], [-4.523, 11.303, 16.592], [-4.628, 4.347, 16.648], [-0.409, 5.735, 16.739], [0.675, 2.429, 16.834], [-3.451, 7.912, 16.926], [0.732, 9.303, 16.942], [-1.95, 3.325, 18.085], [2.265, 4.728, 18.07], [-1.904, 10.215, 18.064], [-2.702, 5.59, 18.676], [1.512, 6.987, 18.662], [-6.842, 4.228, 18.62], [-1.124, 0.975, 19.792], [-5.3, 6.51, 19.792], [-1.128, 7.877, 19.799], [-4.154, 10.064, 20.0], [-4.175, 3.137, 20.004], [-0.008, 4.523, 19.989], [-2.623, 5.426, 21.14], [1.541, 6.812, 21.132], [-6.775, 4.056, 21.106], [-3.393, 7.715, 21.752], [0.78, 9.108, 21.732], [0.768, 2.183, 21.739]]}, "structure_relaxed_in_r2scan": {"lattice_angstrom": [[4.154, 8.308, 0.0], [-8.308, 4.154, 0.0], [3.559, -1.288, 39.967]], "species": ["Y", "Y", "Y", "Y", "Y", "Y", "Si", "Si", "Si", "Si", "Si", "Si", "Y", "Y", "Y", "Y", "Y", "Y", "As", "As", "As", "As", "As", "Y", "In", "In", "In", "In", "In", "As", "As", "As", "As", "As", "Ga", "Ga", "Ga", "Ga", "Ga", "As", "As", "As", "As", "As", "In", "In", "In", "In", "In", "As", "As", "As", "As", "As", "Ga", "Ga", "Ga", "Ga", "Ga", "As", "As", "As", "As", "As", "In", "In", "In", "In", "In", "As", "As", "As", "As", "As", "Ga", "Ga", "Ga", "Ga", "Ga", "As", "As", "As", "As", "As", "In", "In", "In", "In", "In", "As", "As", "As", "As", "As", "Ga", "Ga", "Ga", "Ga", "Ga", "Y", "As", "As", "As", "As", "As", "Y", "Y", "Y", "Y", "Y", "Si", "Si", "Si", "Si", "Si", "Si", "Y", "Y", "Y", "Y", "Y", "Y", "Si", "Si", "Si", "Si", "Si", "Si", "Y", "Y", "Y", "Y", "Y", "Y", "Si", "Si", "Si", "Si", "Si", "Si"], "cartesian_positions_angstrom": [[-5.384, 4.436, -17.09], [-1.297, 5.791, -17.078], [-5.4, 11.343, -17.152], [-4.282, 7.976, -16.867], [-0.161, 2.485, -16.889], [-4.281, 1.098, -16.903], [-2.754, 3.396, -15.734], [-2.758, 10.299, -15.787], [-6.878, 8.911, -15.739], [-7.701, 4.305, -15.298], [0.636, 7.102, -15.35], [-3.548, 5.642, -14.993], [-1.901, 7.91, -14.086], [-6.153, 6.61, -13.958], [-5.136, 3.202, -13.626], [-1.988, 1.095, -13.906], [-0.739, 4.636, -13.61], [-4.924, 10.139, -13.627], [-7.756, 4.466, -12.912], [0.758, 7.109, -12.925], [-2.727, 3.118, -12.014], [-2.559, 9.556, -12.012], [-6.549, 8.309, -11.758], [-0.43, 8.38, -10.69], [-2.386, 5.765, -10.934], [-2.075, 11.396, -10.113], [-1.868, 1.379, -10.13], [2.106, 6.373, -10.104], [-6.164, 6.016, -10.294], [-4.134, 2.037, -8.619], [-0.193, 6.246, -8.728], [-4.011, 6.205, -8.767], [-4.069, 10.438, -8.592], [0.098, 2.063, -8.602], [-4.1, 4.196, -7.31], [-4.095, 8.282, -7.358], [-0.006, 0.01, -7.201], [-0.005, 4.176, -7.317], [-0.059, 8.272, -7.241], [-6.187, 4.154, -5.912], [2.103, 4.156, -5.971], [2.043, 8.312, -5.899], [-2.055, 4.156, -5.915], [-2.104, 8.297, -5.884], [-2.077, 10.385, -4.323], [-6.231, 6.231, -4.323], [2.077, 6.231, -4.323], [-2.077, 2.077, -4.323], [-2.077, 6.231, -4.323], [-4.154, 2.077, -2.726], [-4.154, 6.231, -2.726], [-4.154, 10.385, -2.726], [0.0, 2.077, -2.726], [0.0, 6.231, -2.726], [-4.154, 4.154, -1.363], [-4.154, 8.308, -1.363], [0.0, 0.0, -1.363], [0.0, 4.154, -1.363], [0.0, 8.308, -1.363], [-6.231, 4.154, 0.0], [2.077, 4.154, 0.0], [2.077, 8.308, 0.0], [-2.077, 4.154, 0.0], [-2.077, 8.308, 0.0], [-2.077, 10.385, 1.597], [-6.231, 6.231, 1.597], [2.077, 6.231, 1.597], [-2.077, 2.077, 1.597], [-2.077, 6.231, 1.597], [-4.154, 2.077, 3.195], [-4.154, 6.231, 3.195], [-4.154, 10.385, 3.195], [0.0, 2.077, 3.195], [0.0, 6.231, 3.195], [-4.154, 4.154, 4.557], [-4.154, 8.308, 4.557], [0.0, 0.0, 4.557], [0.0, 4.154, 4.557], [0.0, 8.308, 4.557], [-6.225, 4.179, 5.91], [2.073, 4.037, 5.936], [2.071, 8.333, 5.925], [-2.082, 4.182, 5.935], [-2.084, 8.317, 5.908], [1.962, 6.173, 7.4], [-2.118, 10.409, 7.47], [-2.153, 6.277, 7.533], [-1.979, 2.113, 7.545], [-6.225, 6.136, 7.658], [-0.046, 6.225, 9.066], [-4.292, 10.412, 9.049], [-4.147, 2.14, 9.121], [-4.122, 6.315, 9.247], [0.003, 1.934, 9.288], [0.535, 8.274, 10.379], [0.101, 4.164, 10.434], [3.091, 8.149, 10.552], [-3.679, 4.27, 10.614], [-4.232, 8.425, 10.673], [-2.189, 10.653, 11.018], [1.938, 4.457, 11.996], [-1.724, 3.713, 11.969], [-1.011, 8.225, 12.497], [-5.093, 4.465, 12.594], [-4.236, 11.698, 12.761], [0.874, 1.955, 13.079], [1.372, 6.927, 13.573], [-3.704, 2.181, 13.613], [-3.845, 9.021, 13.596], [-2.659, 5.75, 13.739], [-1.266, 1.189, 14.978], [-5.278, 6.728, 15.034], [-1.142, 7.945, 15.182], [-1.885, 10.261, 15.609], [2.222, 4.797, 15.627], [-1.968, 3.434, 15.662], [-4.516, 11.293, 16.594], [-4.604, 4.342, 16.66], [-0.387, 5.718, 16.753], [0.688, 2.42, 16.834], [-3.446, 7.902, 16.947], [0.738, 9.288, 16.958], [-1.934, 3.314, 18.084], [2.269, 4.72, 18.06], [-1.916, 10.255, 18.051], [-2.694, 5.587, 18.679], [1.518, 6.985, 18.67], [-6.837, 4.239, 18.612], [-1.124, 0.991, 19.823], [-5.291, 6.528, 19.83], [-1.122, 7.876, 19.818], [-4.154, 10.093, 20.004], [-4.184, 3.169, 20.004], [-0.006, 4.532, 19.989], [-2.624, 5.439, 21.147], [1.546, 6.817, 21.153], [-6.772, 4.069, 21.13], [-3.384, 7.721, 21.772], [0.779, 9.128, 21.745], [0.762, 2.211, 21.755]]}}, {"contact_face": "(110)", "contact_strains_percent": [-2.2, -3.2], "area_angstrom2": 103.5, "formula": "As54Ga24In24Si30Y42", "electron_barrier_eV": -0.52, "hole_barrier_eV": 1.04, "interface_energy_J_per_m2": -0.1, "rough_electron_barriers_at_the_semiconductors_upper_and_lower_faces_from_the_field_in_its_middle_eV": [-0.65, -0.4], "depth_of_the_deepest_atom_whose_bonding_differs_from_the_bulks_angstrom": 4.6, "k_mesh": [4, 2, 1], "largest_force_eV_per_angstrom": 0.083, "relaxation_settled": true, "thickest_mixed_layer_angstrom": 4.4, "contact_atoms": 72, "contact_atoms_over_3.6_angstrom_from_the_semiconductors": 42, "structure_from_the_learned_potential": {"lattice_angstrom": [[4.154, 8.308, 0.0], [-8.308, 8.308, 0.0], [0.277, -4.525, 40.427]], "species": ["Si", "Si", "Si", "Si", "Si", "Si", "Si", "Si", "Si", "Si", "Y", "Y", "Y", "Y", "Y", "As", "Y", "As", "As", "Y", "Y", "As", "As", "As", "In", "Y", "Y", "Y", "In", "In", "In", "In", "In", "Y", "As", "As", "As", "As", "As", "As", "Ga", "Ga", "Ga", "Ga", "Ga", "Ga", "As", "As", "As", "As", "As", "As", "In", "In", "In", "In", "In", "In", "As", "As", "As", "As", "As", "As", "Ga", "Ga", "Ga", "Ga", "Ga", "Ga", "As", "As", "As", "As", "As", "As", "In", "In", "In", "In", "In", "In", "As", "As", "As", "As", "As", "As", "Ga", "Ga", "Ga", "Ga", "Ga", "Ga", "As", "As", "As", "As", "As", "As", "In", "In", "In", "In", "In", "In", "As", "As", "As", "As", "As", "As", "Y", "Ga", "Ga", "Ga", "Ga", "Y", "As", "Ga", "As", "As", "As", "As", "Y", "As", "Y", "Ga", "Y", "Y", "Y", "Y", "Y", "Y", "Si", "Si", "Si", "Si", "Si", "Si", "Si", "Si", "Si", "Si", "Y", "Y", "Y", "Y", "Y", "Y", "Y", "Y", "Y", "Y", "Si", "Si", "Si", "Si", "Si", "Si", "Si", "Si", "Si", "Si", "Y", "Y", "Y", "Y", "Y", "Y", "Y", "Y", "Y", "Y"], "cartesian_positions_angstrom": [[-4.059, 11.06, -16.897], [-7.328, 9.384, -16.852], [-0.687, 12.688, -16.837], [1.836, 7.727, -16.827], [-1.488, 6.021, -16.837], [2.828, 9.825, -16.323], [-3.744, 6.396, -16.21], [-0.478, 8.13, -16.16], [-6.335, 11.467, -16.153], [-2.987, 13.166, -16.101], [0.844, 5.663, -15.153], [-5.035, 8.788, -15.161], [-1.842, 10.579, -15.139], [-2.449, 3.897, -14.971], [-4.228, 15.899, -14.878], [-4.17, 10.835, -13.559], [0.744, 8.799, -13.474], [-0.991, 1.825, -13.037], [-0.348, 11.682, -13.057], [1.518, 3.164, -13.016], [-3.05, 13.175, -12.954], [2.535, 6.32, -12.831], [-6.091, 7.456, -12.688], [-1.743, 7.84, -12.152], [-0.773, 5.188, -12.332], [-3.775, 5.791, -11.797], [-4.248, 9.228, -11.429], [4.097, 8.342, -11.06], [-1.804, 11.099, -10.762], [-2.105, 3.046, -10.689], [1.825, 5.304, -10.381], [-6.416, 10.742, -10.002], [-2.17, 13.996, -9.94], [-1.812, 8.241, -9.263], [-4.008, 6.314, -8.835], [0.138, 10.447, -8.876], [-0.032, 6.19, -8.712], [-4.067, 10.313, -8.69], [-4.382, 14.616, -8.751], [-0.299, 2.09, -8.671], [0.042, 12.467, -7.38], [-4.262, 8.318, -7.252], [-4.142, 12.436, -7.31], [0.005, 0.052, -7.317], [-0.043, 4.193, -7.266], [0.261, 8.245, -7.254], [-2.042, 12.478, -5.984], [-6.277, 8.298, -5.915], [2.079, 4.141, -5.954], [2.191, 8.315, -5.858], [-2.107, 4.162, -5.921], [-2.027, 8.305, -5.991], [-2.077, 10.385, -4.323], [-2.077, 14.54, -4.323], [-6.231, 10.385, -4.323], [2.077, 6.231, -4.323], [2.077, 10.385, -4.323], [-2.077, 6.231, -4.323], [0.0, 10.385, -2.726], [-4.154, 6.231, -2.726], [-4.154, 10.385, -2.726], [-4.154, 14.54, -2.726], [0.0, 2.077, -2.726], [0.0, 6.231, -2.726], [0.0, 12.462, -1.363], [-4.154, 8.308, -1.363], [-4.154, 12.462, -1.363], [0.0, 0.0, -1.363], [0.0, 4.154, -1.363], [0.0, 8.308, -1.363], [-2.077, 12.462, 0.0], [-6.231, 8.308, 0.0], [2.077, 4.154, 0.0], [2.077, 8.308, 0.0], [-2.077, 4.154, 0.0], [-2.077, 8.308, 0.0], [-2.077, 10.385, 1.597], [-2.077, 14.54, 1.597], [-6.231, 10.385, 1.597], [2.077, 6.231, 1.597], [2.077, 10.385, 1.597], [-2.077, 6.231, 1.597], [0.0, 10.385, 3.195], [-4.154, 6.231, 3.195], [-4.154, 10.385, 3.195], [-4.154, 14.54, 3.195], [0.0, 2.077, 3.195], [0.0, 6.231, 3.195], [0.0, 12.462, 4.557], [-4.154, 8.308, 4.557], [-4.154, 12.462, 4.557], [0.0, 0.0, 4.557], [0.0, 4.154, 4.557], [0.0, 8.308, 4.557], [-2.099, 12.412, 5.912], [-6.23, 8.234, 5.901], [2.041, 4.081, 6.037], [2.092, 8.407, 5.908], [-2.042, 4.152, 5.967], [-2.079, 8.314, 5.955], [2.047, 6.341, 7.404], [-6.209, 6.158, 7.468], [-6.354, 10.168, 7.575], [-1.937, 6.245, 7.534], [-2.245, 10.382, 7.546], [-1.97, 2.11, 7.61], [-0.053, 10.532, 8.989], [-4.148, 14.608, 9.008], [-4.083, 6.241, 9.019], [0.088, 6.409, 9.276], [-4.299, 10.312, 9.356], [-0.043, 1.857, 9.449], [1.773, 4.14, 9.804], [-3.749, 12.645, 10.356], [-3.955, 4.223, 10.372], [-0.125, 8.647, 10.463], [-4.179, 8.042, 10.64], [3.781, 7.903, 11.393], [-1.912, 12.419, 11.726], [0.025, 3.044, 11.848], [-2.114, 8.241, 12.026], [-2.201, 4.417, 12.124], [-5.994, 7.434, 12.229], [-5.276, 13.446, 12.247], [0.086, 6.036, 12.273], [1.273, 8.753, 12.46], [-3.668, 10.425, 13.049], [-6.632, 9.612, 13.06], [-0.096, 11.518, 13.4], [-3.738, 6.749, 14.063], [-3.064, 13.727, 14.136], [-1.338, 1.923, 14.31], [1.853, 3.7, 14.402], [-0.656, 8.538, 14.543], [0.619, 6.082, 15.446], [-5.105, 9.368, 15.44], [-4.352, 16.041, 15.472], [-1.885, 10.994, 15.509], [-2.648, 4.328, 15.602], [-0.826, 13.156, 15.988], [-4.145, 11.542, 16.03], [-7.427, 9.796, 16.094], [-1.68, 6.44, 16.136], [1.711, 8.139, 16.171], [-2.872, 8.876, 17.251], [-5.333, 13.91, 17.272], [0.462, 10.546, 17.256], [-6.162, 7.246, 17.235], [-0.345, 3.902, 17.291], [-5.705, 10.51, 18.353], [0.071, 7.164, 18.384], [-2.408, 12.163, 18.36], [3.438, 8.84, 18.402], [-3.259, 5.483, 18.401], [1.375, 4.608, 19.543], [-1.125, 9.58, 19.538], [-3.601, 14.586, 19.528], [-1.95, 2.936, 19.553], [-4.44, 7.927, 19.529], [-0.944, 5.067, 20.158], [-3.428, 10.055, 20.147], [2.386, 6.735, 20.139], [-0.116, 11.705, 20.146], [-6.733, 8.407, 20.146], [-2.152, 7.488, 21.31], [-4.633, 12.474, 21.273], [1.181, 9.145, 21.298], [-5.479, 5.821, 21.29], [0.365, 2.507, 21.319], [-5.004, 9.09, 22.446], [0.795, 5.759, 22.44], [-1.687, 10.723, 22.435], [-4.183, 15.727, 22.404], [-2.541, 4.069, 22.435]]}, "structure_relaxed_in_r2scan": {"lattice_angstrom": [[4.154, 8.308, 0.0], [-8.308, 8.308, 0.0], [0.294, -4.527, 40.452]], "species": ["Si", "Si", "Si", "Si", "Si", "Si", "Si", "Si", "Si", "Si", "Y", "Y", "Y", "Y", "Y", "As", "Y", "As", "As", "Y", "Y", "As", "As", "As", "In", "Y", "Y", "Y", "In", "In", "In", "In", "In", "Y", "As", "As", "As", "As", "As", "As", "Ga", "Ga", "Ga", "Ga", "Ga", "Ga", "As", "As", "As", "As", "As", "As", "In", "In", "In", "In", "In", "In", "As", "As", "As", "As", "As", "As", "Ga", "Ga", "Ga", "Ga", "Ga", "Ga", "As", "As", "As", "As", "As", "As", "In", "In", "In", "In", "In", "In", "As", "As", "As", "As", "As", "As", "Ga", "Ga", "Ga", "Ga", "Ga", "Ga", "As", "As", "As", "As", "As", "As", "In", "In", "In", "In", "In", "In", "As", "As", "As", "As", "As", "As", "Y", "Ga", "Ga", "Ga", "Ga", "Y", "As", "Ga", "As", "As", "As", "As", "Y", "As", "Y", "Ga", "Y", "Y", "Y", "Y", "Y", "Y", "Si", "Si", "Si", "Si", "Si", "Si", "Si", "Si", "Si", "Si", "Y", "Y", "Y", "Y", "Y", "Y", "Y", "Y", "Y", "Y", "Si", "Si", "Si", "Si", "Si", "Si", "Si", "Si", "Si", "Si", "Y", "Y", "Y", "Y", "Y", "Y", "Y", "Y", "Y", "Y"], "cartesian_positions_angstrom": [[-4.062, 11.058, -16.918], [-7.341, 9.37, -16.876], [-0.695, 12.694, -16.84], [1.838, 7.735, -16.854], [-1.504, 6.016, -16.872], [2.819, 9.829, -16.296], [-3.745, 6.411, -16.193], [-0.496, 8.132, -16.187], [-6.34, 11.462, -16.16], [-3.003, 13.15, -16.091], [0.833, 5.68, -15.207], [-5.048, 8.803, -15.191], [-1.855, 10.568, -15.148], [-2.443, 3.924, -14.976], [-4.221, 15.863, -14.912], [-4.194, 10.844, -13.604], [0.771, 8.799, -13.553], [-0.997, 1.823, -13.013], [-0.321, 11.657, -13.061], [1.505, 3.255, -13.002], [-3.069, 13.164, -12.919], [2.56, 6.266, -12.829], [-6.069, 7.493, -12.725], [-1.707, 7.901, -12.086], [-0.818, 5.247, -12.415], [-3.782, 5.768, -11.838], [-4.19, 9.273, -11.46], [4.091, 8.296, -11.135], [-1.726, 11.092, -10.776], [-2.069, 3.111, -10.663], [1.604, 5.27, -10.446], [-6.388, 10.742, -10.01], [-2.136, 14.045, -9.992], [-1.824, 8.232, -9.242], [-4.001, 6.296, -8.76], [0.165, 10.434, -8.815], [-0.027, 6.235, -8.6], [-4.098, 10.261, -8.639], [-4.395, 14.591, -8.797], [-0.267, 2.07, -8.665], [0.036, 12.473, -7.371], [-4.27, 8.286, -7.198], [-4.138, 12.435, -7.339], [0.016, -0.008, -7.341], [-0.035, 4.176, -7.25], [0.262, 8.311, -7.204], [-2.048, 12.477, -5.972], [-6.298, 8.292, -5.886], [2.087, 4.142, -5.947], [2.218, 8.318, -5.843], [-2.106, 4.156, -5.905], [-2.037, 8.31, -5.954], [-2.077, 10.385, -4.323], [-2.077, 14.54, -4.323], [-6.231, 10.385, -4.323], [2.077, 6.231, -4.323], [2.077, 10.385, -4.323], [-2.077, 6.231, -4.323], [0.0, 10.385, -2.726], [-4.154, 6.231, -2.726], [-4.154, 10.385, -2.726], [-4.154, 14.54, -2.726], [0.0, 2.077, -2.726], [0.0, 6.231, -2.726], [0.0, 12.462, -1.363], [-4.154, 8.308, -1.363], [-4.154, 12.462, -1.363], [0.0, 0.0, -1.363], [0.0, 4.154, -1.363], [0.0, 8.308, -1.363], [-2.077, 12.462, 0.0], [-6.231, 8.308, 0.0], [2.077, 4.154, 0.0], [2.077, 8.308, 0.0], [-2.077, 4.154, 0.0], [-2.077, 8.308, 0.0], [-2.077, 10.385, 1.597], [-2.077, 14.54, 1.597], [-6.231, 10.385, 1.597], [2.077, 6.231, 1.597], [2.077, 10.385, 1.597], [-2.077, 6.231, 1.597], [0.0, 10.385, 3.195], [-4.154, 6.231, 3.195], [-4.154, 10.385, 3.195], [-4.154, 14.54, 3.195], [0.0, 2.077, 3.195], [0.0, 6.231, 3.195], [0.0, 12.462, 4.557], [-4.154, 8.308, 4.557], [-4.154, 12.462, 4.557], [0.0, 0.0, 4.557], [0.0, 4.154, 4.557], [0.0, 8.308, 4.557], [-2.099, 12.402, 5.906], [-6.229, 8.238, 5.872], [2.045, 4.08, 6.003], [2.092, 8.41, 5.891], [-2.048, 4.159, 5.945], [-2.084, 8.316, 5.942], [2.053, 6.335, 7.399], [-6.218, 6.168, 7.462], [-6.341, 10.165, 7.569], [-1.947, 6.243, 7.549], [-2.255, 10.376, 7.58], [-1.963, 2.118, 7.613], [-0.044, 10.526, 8.976], [-4.15, 14.63, 8.997], [-4.107, 6.214, 9.014], [0.09, 6.412, 9.227], [-4.31, 10.302, 9.346], [-0.03, 1.836, 9.401], [1.747, 4.126, 9.834], [-3.771, 12.689, 10.392], [-3.969, 4.206, 10.388], [-0.136, 8.633, 10.456], [-4.199, 8.035, 10.618], [3.794, 7.935, 11.399], [-1.917, 12.351, 11.715], [-0.039, 2.974, 11.806], [-2.125, 8.207, 11.967], [-2.205, 4.409, 12.092], [-5.98, 7.464, 12.226], [-5.292, 13.515, 12.247], [0.093, 6.005, 12.275], [1.262, 8.725, 12.446], [-3.687, 10.406, 13.022], [-6.637, 9.635, 13.083], [-0.077, 11.554, 13.431], [-3.738, 6.757, 14.075], [-3.038, 13.734, 14.141], [-1.315, 1.939, 14.29], [1.897, 3.722, 14.414], [-0.677, 8.534, 14.494], [0.614, 6.093, 15.401], [-5.109, 9.362, 15.449], [-4.334, 16.059, 15.4], [-1.878, 11.004, 15.514], [-2.625, 4.34, 15.584], [-0.814, 13.163, 16.01], [-4.145, 11.546, 16.038], [-7.42, 9.817, 16.094], [-1.675, 6.456, 16.13], [1.712, 8.169, 16.126], [-2.871, 8.874, 17.232], [-5.321, 13.921, 17.247], [0.476, 10.557, 17.246], [-6.168, 7.247, 17.218], [-0.334, 3.91, 17.285], [-5.697, 10.502, 18.353], [0.09, 7.162, 18.359], [-2.399, 12.147, 18.364], [3.441, 8.841, 18.379], [-3.242, 5.476, 18.402], [1.384, 4.612, 19.528], [-1.118, 9.577, 19.523], [-3.601, 14.586, 19.504], [-1.94, 2.934, 19.543], [-4.436, 7.925, 19.513], [-0.931, 5.074, 20.165], [-3.421, 10.055, 20.148], [2.389, 6.744, 20.151], [-0.111, 11.705, 20.151], [-6.73, 8.407, 20.15], [-2.148, 7.495, 21.316], [-4.631, 12.489, 21.271], [1.18, 9.15, 21.306], [-5.474, 5.832, 21.292], [0.369, 2.521, 21.323], [-4.995, 9.092, 22.448], [0.803, 5.774, 22.463], [-1.692, 10.723, 22.442], [-4.172, 15.736, 22.411], [-2.549, 4.092, 22.426]]}}, {"contact_face": "(001)", "contact_strains_percent": [5.3, -3.4], "area_angstrom2": 69.0, "formula": "As36Ga16In16Si15Y22", "electron_barrier_eV": -0.4, "hole_barrier_eV": 0.92, "interface_energy_J_per_m2": -0.17, "rough_electron_barriers_at_the_semiconductors_upper_and_lower_faces_from_the_field_in_its_middle_eV": [-0.33, -0.47], "depth_of_the_deepest_atom_whose_bonding_differs_from_the_bulks_angstrom": 4.8, "k_mesh": [4, 2, 1], "largest_force_eV_per_angstrom": 0.07, "relaxation_settled": true, "thickest_mixed_layer_angstrom": 0.9, "contact_atoms": 37, "contact_atoms_over_3.6_angstrom_from_the_semiconductors": 20, "structure_from_the_learned_potential": {"lattice_angstrom": [[4.154, 4.154, 0.0], [-8.308, 8.308, 0.0], [-2.583, 3.899, 37.76]], "species": ["Si", "Si", "Y", "Y", "Si", "Y", "Y", "As", "Y", "As", "As", "As", "Y", "Y", "In", "In", "In", "As", "As", "In", "As", "As", "Ga", "Ga", "Ga", "Ga", "As", "As", "As", "As", "In", "In", "In", "In", "As", "As", "As", "As", "Ga", "Ga", "Ga", "Ga", "As", "As", "As", "As", "In", "In", "In", "In", "As", "As", "As", "As", "Ga", "Ga", "Ga", "Ga", "As", "As", "As", "As", "In", "In", "In", "In", "As", "As", "As", "As", "Ga", "Ga", "Ga", "Y", "As", "As", "As", "Y", "Ga", "As", "Y", "Y", "Y", "Si", "Si", "Si", "Y", "Y", "Y", "Y", "Si", "Si", "Si", "Y", "Y", "Y", "Si", "Si", "Si", "Y", "Y", "Y", "Si", "Si", "Si"], "cartesian_positions_angstrom": [[-4.018, 7.573, -15.567], [0.072, 0.503, -15.598], [-2.705, 10.372, -15.448], [1.403, 3.253, -15.43], [0.082, 5.905, -15.324], [-2.702, 4.875, -15.206], [-4.765, 8.414, -12.912], [-2.489, 2.723, -12.737], [-0.422, 0.521, -12.821], [-2.778, 10.601, -12.611], [1.649, 2.593, -12.584], [-2.674, 6.576, -12.293], [-0.38, 4.762, -12.316], [-0.644, 8.658, -12.105], [-6.222, 9.934, -10.071], [-6.128, 7.012, -10.021], [-2.352, 2.867, -9.978], [-4.471, 4.839, -9.387], [-0.293, 5.32, -9.436], [-2.5, 6.889, -9.473], [-0.162, 1.863, -8.689], [-4.124, 10.547, -8.629], [-0.028, 8.453, -7.067], [-3.989, 8.328, -7.571], [-0.027, -0.016, -7.146], [0.046, 3.966, -7.44], [-2.112, 8.31, -5.906], [-6.109, 8.288, -6.008], [2.004, 4.155, -5.916], [-2.026, 4.156, -5.991], [-2.077, 6.231, -4.323], [-6.231, 6.231, -4.323], [2.077, 2.077, -4.323], [2.077, 6.231, -4.323], [0.0, 6.231, -2.726], [-4.154, 6.231, -2.726], [-4.154, 10.385, -2.726], [0.0, 2.077, -2.726], [0.0, 8.308, -1.363], [-4.154, 8.308, -1.363], [0.0, 0.0, -1.363], [0.0, 4.154, -1.363], [-2.077, 8.308, 0.0], [-6.231, 8.308, 0.0], [2.077, 4.154, 0.0], [-2.077, 4.154, 0.0], [-2.077, 6.231, 1.597], [-6.231, 6.231, 1.597], [2.077, 2.077, 1.597], [2.077, 6.231, 1.597], [0.0, 6.231, 3.195], [-4.154, 6.231, 3.195], [-4.154, 10.385, 3.195], [0.0, 2.077, 3.195], [0.0, 8.308, 4.557], [-4.154, 8.308, 4.557], [0.0, 0.0, 4.557], [0.0, 4.154, 4.557], [-2.076, 8.262, 5.925], [-6.234, 8.357, 5.956], [2.083, 4.174, 5.942], [-2.078, 4.105, 5.933], [-6.212, 6.219, 7.426], [-1.975, 6.174, 7.498], [1.943, 2.139, 7.567], [-2.017, 2.062, 7.588], [-4.131, 10.427, 9.031], [-4.136, 6.099, 9.069], [0.028, 6.01, 9.194], [-0.028, 2.363, 9.31], [-4.109, 8.258, 10.195], [0.012, 0.159, 10.265], [-0.225, 8.08, 10.353], [-0.354, 4.466, 11.652], [-2.226, 8.088, 11.816], [-6.031, 8.294, 11.824], [2.431, 4.18, 12.01], [-3.927, 10.472, 12.457], [1.134, 2.099, 12.622], [-2.962, 3.284, 12.556], [-4.307, 5.984, 12.661], [-1.188, 1.679, 14.402], [-1.24, 7.295, 14.506], [-2.41, 4.596, 14.576], [1.814, 3.006, 14.819], [-2.443, 10.03, 14.817], [-5.488, 8.573, 14.803], [-0.092, 4.424, 16.505], [-4.244, 11.353, 16.646], [-4.28, 5.818, 16.544], [1.11, 7.172, 16.442], [1.068, 1.618, 16.633], [-3.066, 8.536, 16.586], [-1.226, 7.2, 18.439], [-1.228, 1.681, 18.466], [-5.37, 8.596, 18.538], [-2.466, 4.459, 18.394], [1.715, 3.083, 18.493], [-2.457, 9.967, 18.541], [-0.126, 4.444, 20.308], [-4.2, 11.353, 20.457], [-4.322, 5.802, 20.42], [1.08, 7.142, 20.338], [1.13, 1.646, 20.435], [-3.075, 8.498, 20.451]]}, "structure_relaxed_in_r2scan": {"lattice_angstrom": [[4.154, 4.154, 0.0], [-8.308, 8.308, 0.0], [-2.613, 3.908, 37.698]], "species": ["Si", "Si", "Y", "Y", "Si", "Y", "Y", "As", "Y", "As", "As", "As", "Y", "Y", "In", "In", "In", "As", "As", "In", "As", "As", "Ga", "Ga", "Ga", "Ga", "As", "As", "As", "As", "In", "In", "In", "In", "As", "As", "As", "As", "Ga", "Ga", "Ga", "Ga", "As", "As", "As", "As", "In", "In", "In", "In", "As", "As", "As", "As", "Ga", "Ga", "Ga", "Ga", "As", "As", "As", "As", "In", "In", "In", "In", "As", "As", "As", "As", "Ga", "Ga", "Ga", "Y", "As", "As", "As", "Y", "Ga", "As", "Y", "Y", "Y", "Si", "Si", "Si", "Y", "Y", "Y", "Y", "Si", "Si", "Si", "Y", "Y", "Y", "Si", "Si", "Si", "Y", "Y", "Y", "Si", "Si", "Si"], "cartesian_positions_angstrom": [[-3.981, 7.552, -15.499], [0.113, 0.496, -15.549], [-2.677, 10.358, -15.404], [1.422, 3.234, -15.401], [0.118, 5.889, -15.274], [-2.703, 4.825, -15.205], [-4.788, 8.469, -12.886], [-2.492, 2.745, -12.661], [-0.425, 0.54, -12.781], [-2.776, 10.637, -12.59], [1.635, 2.636, -12.559], [-2.677, 6.654, -12.229], [-0.386, 4.799, -12.288], [-0.64, 8.704, -12.126], [-6.282, 9.963, -10.053], [-6.118, 7.047, -9.999], [-2.384, 2.992, -9.921], [-4.481, 4.855, -9.368], [-0.272, 5.356, -9.377], [-2.483, 6.874, -9.462], [-0.2, 1.871, -8.65], [-4.148, 10.556, -8.648], [-0.043, 8.387, -7.081], [-3.97, 8.324, -7.638], [-0.018, -0.025, -7.148], [0.041, 3.966, -7.43], [-2.136, 8.308, -5.895], [-6.099, 8.283, -6.003], [2.01, 4.149, -5.907], [-2.03, 4.149, -5.974], [-2.077, 6.231, -4.323], [-6.231, 6.231, -4.323], [2.077, 2.077, -4.323], [2.077, 6.231, -4.323], [0.0, 6.231, -2.726], [-4.154, 6.231, -2.726], [-4.154, 10.385, -2.726], [0.0, 2.077, -2.726], [0.0, 8.308, -1.363], [-4.154, 8.308, -1.363], [0.0, 0.0, -1.363], [0.0, 4.154, -1.363], [-2.077, 8.308, 0.0], [-6.231, 8.308, 0.0], [2.077, 4.154, 0.0], [-2.077, 4.154, 0.0], [-2.077, 6.231, 1.597], [-6.231, 6.231, 1.597], [2.077, 2.077, 1.597], [2.077, 6.231, 1.597], [0.0, 6.231, 3.195], [-4.154, 6.231, 3.195], [-4.154, 10.385, 3.195], [0.0, 2.077, 3.195], [0.0, 8.308, 4.557], [-4.154, 8.308, 4.557], [0.0, 0.0, 4.557], [0.0, 4.154, 4.557], [-2.076, 8.259, 5.91], [-6.233, 8.352, 5.933], [2.082, 4.178, 5.924], [-2.082, 4.106, 5.921], [-6.209, 6.214, 7.439], [-1.998, 6.172, 7.52], [1.954, 2.135, 7.56], [-2.023, 2.062, 7.604], [-4.139, 10.429, 9.012], [-4.143, 6.111, 9.074], [0.016, 6.003, 9.176], [-0.02, 2.36, 9.284], [-4.134, 8.279, 10.212], [0.011, 0.158, 10.263], [-0.289, 8.073, 10.348], [-0.354, 4.464, 11.678], [-2.262, 8.1, 11.815], [-6.059, 8.32, 11.805], [2.448, 4.189, 11.998], [-3.942, 10.525, 12.529], [1.092, 2.081, 12.614], [-2.988, 3.285, 12.554], [-4.308, 5.978, 12.669], [-1.213, 1.677, 14.385], [-1.255, 7.291, 14.484], [-2.398, 4.607, 14.555], [1.858, 3.014, 14.772], [-2.41, 10.006, 14.818], [-5.489, 8.572, 14.786], [-0.069, 4.42, 16.472], [-4.224, 11.347, 16.645], [-4.254, 5.812, 16.539], [1.096, 7.154, 16.442], [1.075, 1.638, 16.6], [-3.068, 8.546, 16.599], [-1.238, 7.197, 18.414], [-1.244, 1.676, 18.45], [-5.401, 8.592, 18.548], [-2.436, 4.471, 18.375], [1.736, 3.088, 18.474], [-2.445, 9.981, 18.536], [-0.1, 4.437, 20.296], [-4.189, 11.362, 20.46], [-4.303, 5.8, 20.392], [1.08, 7.157, 20.32], [1.118, 1.632, 20.429], [-3.076, 8.521, 20.437]]}}], "notes_on_the_results": {"notes": ["in cells 2, 3 and 4 the two interfaces together are rich in the semiconductor's anions, as the search could choose among a face's endings and add atoms; a real contact with fewer to draw on could have another barrier", "at electron barriers under 0.17 eV the Fermi level is inside r²SCAN's own conduction band, whose electrons may hold the barrier up", "in 3 of its 4 cells the two crystals have mixed, so the interface isn't abrupt: the barrier there is that of the mixed layer found, and not of the contact's own crystal and face, and the interface energy includes the heat of that reaction, as far as this thin cell and short search let it go", "the search could add or remove atoms at the chemical potentials given, as if from a reservoir, and the interface energy includes what that gained; had the two crystals been their only source, with pure elements left over or the alloy's proportions shifted, the same cells would give 0.73 J/m², or less if those elements reacted in turn", "along (001) this ordered alloy is a stack of pure planes, and the search tried only three of each face's four endings, so which parent compound's layer meets the contact, and a surplus of up to a plane, may come from that limit or from only a slight preference", "the calculated gap is 0.2 to 0.4 eV narrower than the measured one"]}, "run_times": ["structure search with the learned potential PET-MAD, 4 runs (105 to 174 atoms): 583 to 997 s each on 16 vCPUs (AMD EPYC).", "r²SCAN relaxation in our DFT code, 4 runs (105 to 174 atoms): 82 to 310 s each on 16 vCPUs (AMD EPYC).", "r²SCAN single point in our DFT code (110 atoms): 400 s on 16 vCPUs (AMD EPYC).", "r²SCAN single point in our DFT code, 2 runs (140 to 174 atoms): 104 to 169 s each on 60 vCPUs (Intel Xeon).", "r²SCAN single point in our DFT code (105 atoms): 185 s on 16 vCPUs (Intel Xeon)."]}